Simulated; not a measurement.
{"formula": "ZnCO3", "space_group": "R-3c", "property": "relaxed structure and ground state", "method": {"name": "PBE0", "program": "dft", "in_general": "The crystal is relaxed with density functional theory in a plane-wave PAW code, using PBE0, a hybrid functional with a quarter of exact exchange, with spin. DFT starts from a learned potential's guess (PET-MAD or PET-OMat) where that lies near the starting structure, and from the starting structure too where the guess goes far. A few collinear magnetic orders are tried wherever a moment survives, and the relaxation keeps the starting symmetry unless such an order lowers it. All this is at 0 K, for perfectly ordered crystals, without zero-point energy, spin–orbit coupling, a Hubbard U or long-range dispersion forces. Here r²SCAN relaxes each crystal first and searches its magnetic orders. PBE0 then relaxes it again on a coarser k-mesh, and its energy is corrected to the usual mesh by the change that r²SCAN shows between the two. In HSE06, where we tested it, that leaves an error of about 2 meV per atom in an insulator, and up to 20 in a metal. Where both functionals give a crystal no moments and a gap of over 0.15 eV, and r²SCAN shows that the coarser mesh displaces its structure, that is corrected in the same way."}, "values": {"volume_Å3_per_atom": 9.45, "density_g_per_cm3": 4.41, "formation_energy_eV_per_atom": -1.516, "band_gap_eV": 6.57, "least_direct_gap_eV": 7.59, "magnetic_order": "none"}, "structure": {"cell": {"a": 4.656, "c": 15.099}, "sites": [["Zn", "6b", 0, 0, 0], ["C", "6a", 0, 0, 0.25], ["O", "18e", 0.2747, 0, 0.25]], "relaxed_in": "PBE0", "starting_structure": "a measured one from the Crystallography Open Database", "before_relaxation": {"space_group": "R-3c", "cell": {"a": 4.653, "c": 15.025}, "sites": [["Zn", "6b", 0, 0, 0], ["C", "6a", 0, 0, 0.25], ["O", "18e", 0.2764, 0, 0.25]]}}, "measured": ["Measured at an unlisted temperature: a = 4.653 Å and c = 15.025 Å (American Mineralogist 46, 1283, 1961; COD 9000099). The relaxed volume is 0.6% larger. In the measured cell, the relaxed fractional coordinates put every atom within 0.01 Å of its measured place."], "notes_on_the_results": {"notes": ["Relaxed ZnCO₃: space group R-3c, 10 atoms in the primitive cell, 9.45 Å³ per atom, 4.41 g/cm³", "Neighbours: Zn has 6 O at 2.12 Å [ZnO₆ octahedron]. C has 3 O at 1.28 Å. O has 1 C at 1.28 Å and 2 Zn at 2.12 Å. The shortest Zn–Zn distance is 3.68 Å.", "Formation energy: −1.516 eV per atom, from hcp Zn (space group P6_3/mmc), graphite (space group P6_3/mmc) and O₂ molecules.", "Magnetism: no moments.", "r²SCAN had relaxed the crystal to 9.34 Å³ per atom.", "Band gap (PBE0): 6.57 eV, indirect, from the zone-boundary point k = (0, 0.5, 1) to a point near k = (0, 0, 0.99). The least direct gap is 7.59 eV, at a point near k = (0, 0, 0.57). On this structure r²SCAN's gap is 4.40 eV, and its least direct gap is 5.36 eV. Here k is in the reciprocal axes of the conventional cell."]}, "run_times": {"this_calculation": ["r²SCAN single point, 4 runs (10 atoms): from 2 s (50 k-points) to 5 s (448 k-points) on 4 vCPUs (AMD EPYC), summing to 15 s.", "r²SCAN relaxation (10 atoms, 100 k-points, 4 steps): 5 s on 4 vCPUs (AMD EPYC).", "PBE0 relaxation (10 atoms, 50 k-points, 6 steps): 12 s on 16 vCPUs (AMD EPYC).", "r²SCAN single point with band energies, 3 runs (10 atoms, 108 k-points): from 6 s (bands at 12 k-points) to 10 s (bands at 91 k-points) on 4 vCPUs (AMD EPYC), summing to 24 s.", "PBE0 single point with band energies (10 atoms, 4×4×4 k-mesh, bands at 2 k-points): 10 s on 16 vCPUs (AMD EPYC).", "Together these used 8.8 vCPU-minutes."]}}